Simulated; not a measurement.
{"formula": "SrMgSn(PO4)2", "space_group": "P-1", "property": "lattice thermal conductivity", "of": {"temperature_K": 600}, "method": {"name": "the phonons' Boltzmann equation with three-phonon, four-phonon and isotope scattering, and wave-like tunnelling between branches, on forces from r²SCAN", "program": "The DFT code, phono3py 4.13 and FourPhonon 1.3, with our own scripts for the force constants", "known_error": "In our tests near 300 K, some in PBEsol, crystals that were too anharmonic for this method or had imaginary modes came out at 0.3 to 4 times the measured value."}, "notes": ["The crystal is taken as perfectly ordered, and any mixing of its elements on one kind of site, as in a solid solution, would usually lower the conductivity, and greatly if their masses differ widely.", "Wavevectors q are in the reciprocal axes of the conventional cell.", "The values leave out spin–orbit coupling.", "The remaining notes are on the crystal's structure and ground state.", "The gap in r²SCAN is typically 20 to 30% too narrow, by our tests."], "caution": "Some of these results are doubtful; see the notes after them.", "structure": {"cell": {"a": 5.393, "b": 8.337, "c": 9.518, "alpha": 110.28, "beta": 106.14, "gamma": 92.78}, "sites": [["Sr", "2i", 0.1065, 0.2588, 0.5049], ["Mg", "2i", 0.3832, 0.6963, 0.8863], ["Sn", "2i", 0.0182, 0.8381, 0.1218], ["P", "2i", 0.1809, 0.5157, 0.2458], ["P", "2i", 0.4484, 0.9821, 0.7361], ["O", "2i", 0.0517, 0.6019, 0.8995], ["O", "2i", 0.1399, 0.7073, 0.2743], ["O", "2i", 0.1621, 0.4877, 0.3921], ["O", "2i", 0.2394, 0.0436, 0.6328], ["O", "2i", 0.312, 0.0631, 0.3198], ["O", "2i", 0.3126, 0.8277, 0.7532], ["O", "2i", 0.4417, 0.4887, 0.2128], ["O", "2i", 0.4144, 0.8671, 0.0988]], "relaxed_in": "r²SCAN", "starting_structure": "a calculated one from the Alexandria database"}, "values": {"conductivity_W_per_m_K": null}, "ground_state": {"method": "r²SCAN", "program": "dft", "energy_above_hull_meV_per_atom": 46, "magnetic_order": "none"}, "notes_on_the_results": {"notes": ["The conductivity isn't settled, since at 600 K the calculated widths of its phonons are on average 9.3% of their frequencies, and we trust this perturbation theory only up to 8%. Without four-phonon scattering, whose calculated rates are unsure once they are so high, the mean width would be 5.5%. The fitted force constants give no imaginary phonon.", "The solution itself came to 0.92 W/(m K), as a mean over directions. That and the figures below may be far off, and count as no values. In our tests, crystals that were too anharmonic mostly came out at 0.4 to 0.9 times their measured conductivities, but CuI at 4 times. The force constants were fitted to the forces in 142 randomly displaced supercells, with Born charges found by perturbation theory with r²SCAN.", "By direction, the solution came to 0.94 W/(m K) along a, 0.99 along b and 0.86 along c, and its principal values are 0.78, 0.94 and 1.03. The lowest lies 27° from the normal to a and b.", "The heat capacity is 2.48 MJ/(m³ K). In displacements as large as classical thermal motion's, the cubic forces are 19% of the harmonic ones. The strongest bonds set that figure, which says little of a loosely held atom. Over all the modes, most of which carry little heat, the phonons' widths are on average 9.3% of their frequencies, and would be 5.5% without four-phonon scattering. Four-phonon collisions make 29% of the scattering of those that carry the heat.", "Half of the heat is carried by phonons below 39 cm⁻¹, and nine tenths below 256, in a spectrum that reaches 1172 and whose widest gap runs from 668 to 932. Half is carried by free paths of over 4.9 nm, in modes that hold 0.48% of the heat capacity. Half is carried by phonons that are faster than 2.2 km/s, and half by those that live longer than 2.1 ps. These medians follow whichever modes still carry the heat, so more scattering can raise them.", "By frequency, in steps of 100 cm⁻¹ from zero, the shares of the heat are 79, 10, 2, 3, 1 and 2%, with 4% above 600. By branch, counted from the lowest at each wavevector, the first 6 carry 22, 26, 20, 2, 3 and 2%, and the other 72 together 24%.", "These are the 8 modes with the largest shares of the heat on this mesh of 225 wavevectors, each with its number of equivalent wavevectors, its frequency, speed and lifetime, and their joint share: branch 3 at q = (0, 1/5, 0), ×2, 38 cm⁻¹, 4.2 km/s, 5.1 ps, 4.5%; branch 1 at q = (1/9, 0, 0), ×2, 17 cm⁻¹, 2.6 km/s, 15 ps, 4.5%; branch 3 at q = (1/9, 0, 0), ×2, 30 cm⁻¹, 4.9 km/s, 3.7 ps, 3.7%; branch 3 at q = (0, 0, 1/5), ×2, 34 cm⁻¹, 4.2 km/s, 4.3 ps, 3.4%; branch 2 at q = (1/9, 0, −1/5), ×2, 24 cm⁻¹, 2.5 km/s, 12 ps, 3.3%; branch 2 at q = (0, 0, 1/5), ×2, 21 cm⁻¹, 2.6 km/s, 9.0 ps, 2.8%; branch 2 at q = (0, 1/5, −1/5), ×2, 23 cm⁻¹, 2.4 km/s, 9.0 ps, 2.5%; branch 2 at q = (0, 1/5, 0), ×2, 27 cm⁻¹, 3.0 km/s, 4.9 ps, 2.2%. The modes nearest Γ also stand for the longer waves that the mesh misses, so their shares, and those of the lowest frequencies, depend on the mesh. The four-phonon rates are sampled at random, so the lifetime and share of a mode that is scattered mostly that way can be far off.", "It would be 22% higher without four-phonon scattering, the same with one isotope of each element, and the same by relaxation times, which treat every collision as resisting the flow. Tunnelling between modes gives 59% of it, or 0.54 W/(m K), which is left out of the shares of the heat above. Our own correction for the longest sound waves, which phono3py's mesh samples poorly, gives 8% of the conductivity. In grains of 100 nm, whose walls scatter every phonon, it is 0.88 W/(m K), or 96% as much. That includes 0.54 W/(m K) of tunnelling, which was calculated again with the walls' scattering added to the modes' widths. Of the heat in those grains, tunnelling aside, half is carried below 42 cm⁻¹ and nine tenths below 323, and the lowest three branches carry 65%. With tunnelling, the conductivity within such a grain is 0.90 W/(m K) along a, 0.95 along b and 0.82 along c. Tunnelling isn't calculated again for the mean values without four-phonon scattering and with one isotope of each element, but is held at 0.54 W/(m K).", "By the fitted force constants, the lowest optical mode at Γ is 57 cm⁻¹, with 58% of its kinetic energy on Sn, 21% on O and 15% on Sr; and the lowest mode of the waves that double the cell, at q = (0, 0, 1/2), is 34 cm⁻¹, with 31% of its kinetic energy on Sn, 30% on O, 18% on Sr and 15% on P. Under 40 cm⁻¹ the fit can be off by tens of cm⁻¹, and can hide a weak instability. A mode can be low because its atoms are heavy, so these shares needn't show which atom is held most loosely.", "At 600 K its phonons are strongly damped. Heat then also shifts their frequencies, which is left out, and can change the value by a third or more.", "A separate calculation of its harmonic spectrum, by frozen waves, found no imaginary mode at its own wavevectors.", "The remaining notes are on the crystal's structure and ground state.", "The crystal's relaxation moved far from the starting structure."]}, "run_times": {"this_property": ["Drawing of randomly displaced supercells: 4 s on 4 vCPUs (AMD EPYC).", "r²SCAN single point, 146 runs: from 9 s (78 atoms, 4 k-points) to 97 s (130 atoms, 6 k-points) on 16 vCPUs, summing to 64 min.", "r²SCAN DFPT permittivity and Born charges with their ground state (26 atoms, 36 k-points, further k-points of its own for the field's response): 40 s on 16 vCPUs (Intel Xeon).", "phono3py and FourPhonon, phonon Boltzmann transport with three-phonon scattering and randomly sampled four-phonon processes, after a fit of force constants to given forces (26 atoms, 225 three-phonon q-points): 21 min on 16 vCPUs (Intel Xeon).", "Together these used 23 vCPU-hours."]}}